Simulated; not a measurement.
{"material": "Sr on CdSe(10-10)", "family": "semiconductors under one contact", "design": {"semiconductor": "CdSe", "face": "(10-10)", "contact": "Sr"}, "name": "Sr on CdSe(10-10)", "semiconductor": "CdSe", "semiconductor_face": "(10-10)", "contact": "Sr", "contact_structure": "fcc", "contact_space_group": "Fm-3m", "spin": "none, so any magnetic order is left out", "terminating_element": null, "segregated_element": null, "method": "Periodic cells of alternating semiconductor and contact, each with two interfaces and its own orientation of the contact, which takes the strain. The learned potential PET-MAD chose each cell's endings and arrangement. Our DFT code then relaxed all but the semiconductor's middle in r²SCAN (PAW, 480 eV). A barrier joins r²SCAN's Fermi level to the bulk's HSE06 band edges through the electrostatic potential in that middle, with spin–orbit coupling in the valence edge. It and the interface energy are means of the cell's two interfaces. The interface energy is against the bulk semiconductor and the strained contact, whose strain energy is the learned potential's, at the chemical potentials given, which are in the middle of any range that is left free, and against the pure element for any added atoms. That with no reservoir has each cell at the potentials that favour it least, of those that the two crystals allow. A relaxation has settled once its forces are under 0.12 eV/Å and the next step promises under 0.03 eV, or once they are under 0.35 eV/Å and two steps have gained under 0.03 eV.", "check_against_measurements": {"summary": "The calculated electron barriers were compared with 84 published values, for cleanly laid metals and a few silicides on 16 semiconductors, and their difference between two semiconductors under one contact was 0.42 eV off (root mean square), or 0.38 eV without two partly finished cases. Diamond, SiC, GaN and ZnO were then set aside, as their barriers had been 0.6 to 1.2 eV off in separate checks of changing the contact, and on the other eleven it was 0.30 eV off, against 0.58 eV for predicting none, with barriers that were 0.16 eV too low on average, and nearly 0.4 eV on ZnS, ZnTe and CdTe. The difference between two contacts on one III–V crystal was worse than predicting none, and so was that between two nitrides or other such compounds on Si or Ge. On Ge, counting a later comparison, six of the seven contacts that were calculated under 0.35 eV measure 0.49 to 0.60. The ordered alloys, InAs, GaSb, AlSb, AlP, BP, BAs, BeTe, CdSe, the polar faces of CdS, compound contacts on any of these but Si and Ge, hole barriers, interface energies and the effect of changing the face are unchecked.", "properties": {"electron barrier": {"bar": "missed, with an error in a change of 0.42 eV, against a bar of 0.40 and 1.50 for predicting no change, once two partly finished cases are counted", "least_change_taken_as_resolved": "0.45 eV"}}, "failed": {"a barrier's change between two contacts on one III–V crystal": "an error in a change of 0.22 eV, against a bar of 0.40 and 0.17 for predicting no change", "a barrier's change between two nitrides or other such compounds on Si or Ge": "an error in a change of 0.36 eV, against a bar of 0.40 and 0.26 for predicting no change"}}, "notes": ["every interface is clean and at 0 K; the search lets the outer 3 to 4 Å of each crystal mix, which for a reactive metal can take up most or all of the contact, as that may be only 11 Å thick", "the search is short and can miss the lowest arrangement, and the barriers have no image lowering or band bending", "the k-mesh is shifted to leave out the zone's centre, so states at a band's very edge aren't sampled; a negative barrier means that the Fermi level lies in the band, and its size is rough", "VASP supplied the band edges' small steps from the k-mesh to the true extrema, and the spin–orbit shift"], "caution": "Some of these results are doubtful; see the notes after them.", "electron_barrier_eV": -0.43, "hole_barrier_eV": 1.85, "hse06_band_gap_eV": 1.41, "interface_energy_J_per_m2": -4.4, "interface_energy_with_no_reservoir_J_per_m2": -3.61, "values_are": "means over the cells", "cells_without_a_result": 0, "barrier_standard_error_eV": 0.14, "barrier_standard_error_is": "from the 0.14 eV by which such a contact's cells usually scatter", "chemical_potentials_against_the_elements_eV": {"Cd": -0.76, "Se": -0.76, "Sr": 0.0}, "cells": [{"contact_face": "(111)", "contact_strains_percent": [0.8, -5.1], "area_angstrom2": 61.6, "formula": "Cd22Se30Sr20", "electron_barrier_eV": -0.43, "hole_barrier_eV": 1.85, "interface_energy_J_per_m2": -4.4, "rough_electron_barriers_at_the_semiconductors_upper_and_lower_faces_from_the_field_in_its_middle_eV": [-0.29, -0.57], "depth_of_the_deepest_atom_whose_bonding_differs_from_the_bulks_angstrom": 3.9, "k_mesh": [4, 4, 1], "largest_force_eV_per_angstrom": 0.117, "relaxation_settled": true, "thickest_mixed_layer_angstrom": 4.8, "contact_atoms": 20, "contact_atoms_over_3.6_angstrom_from_the_semiconductors": 4, "structure_from_the_learned_potential": {"lattice_angstrom": [[4.346, 7.089, 0.0], [-4.346, 7.089, 0.0], [2.795, 0.226, 38.353]], "species": ["Se", "Se", "Se", "Sr", "Sr", "Sr", "Se", "Se", "Se", "Cd", "Sr", "Cd", "Cd", "Se", "Cd", "Se", "Cd", "Se", "Cd", "Se", "Cd", "Se", "Cd", "Se", "Cd", "Se", "Cd", "Se", "Cd", "Se", "Cd", "Se", "Cd", "Se", "Cd", "Se", "Cd", "Se", "Cd", "Se", "Cd", "Se", "Cd", "Se", "Cd", "Se", "Cd", "Se", "Se", "Se", "Cd", "Cd", "Sr", "Sr", "Sr", "Sr", "Se", "Se", "Se", "Se", "Sr", "Sr", "Sr", "Sr", "Sr", "Sr", "Sr", "Sr", "Sr", "Sr", "Sr", "Sr"], "cartesian_positions_angstrom": [[0.125, 10.335, -14.746], [1.106, 6.433, -14.964], [-3.592, 7.556, -14.701], [-1.483, 2.112, -13.17], [-1.005, 7.975, -12.717], [-0.769, 12.441, -12.667], [-2.013, 5.055, -12.352], [1.312, 3.251, -12.32], [1.916, 7.413, -10.968], [0.908, 10.529, -10.407], [0.086, 5.07, -10.192], [-1.601, 9.546, -9.972], [-2.352, 7.264, -8.718], [-2.169, 4.47, -8.205], [2.172, 7.204, -8.174], [2.139, 4.398, -8.076], [-0.037, 3.439, -6.799], [0.002, 0.812, -6.95], [0.05, 10.528, -6.808], [-0.057, 7.893, -6.959], [0.0, 14.177, -4.391], [0.0, 11.513, -4.391], [0.0, 7.088, -4.391], [0.0, 4.424, -4.391], [-2.173, 10.633, -3.136], [-2.173, 7.968, -3.136], [2.173, 10.633, -3.136], [2.173, 7.968, -3.136], [-2.173, 7.088, -0.627], [-2.173, 4.424, -0.627], [2.173, 7.088, -0.627], [2.173, 4.424, -0.627], [0.0, 10.633, 0.627], [0.0, 7.968, 0.627], [0.0, 3.544, 0.627], [0.0, 0.879, 0.627], [0.0, 7.088, 3.136], [0.0, 4.424, 3.136], [0.0, 14.177, 3.136], [0.0, 11.513, 3.136], [2.173, 10.633, 4.391], [2.173, 7.968, 4.391], [-2.173, 10.633, 4.391], [-2.173, 7.968, 4.391], [2.172, 7.095, 6.891], [2.176, 4.449, 6.835], [-2.175, 7.098, 6.892], [-2.173, 4.453, 6.832], [-0.002, 0.819, 8.432], [0.0, 7.911, 8.427], [0.007, 11.121, 8.441], [0.001, 4.03, 8.433], [2.181, 9.58, 10.322], [-2.174, 9.592, 10.316], [-0.012, 6.056, 10.842], [0.011, 13.146, 10.854], [-0.03, 8.609, 12.456], [0.036, 1.513, 12.47], [2.166, 4.897, 12.563], [-2.168, 4.833, 12.565], [0.044, 3.81, 14.531], [-2.149, 7.339, 14.306], [2.16, 7.476, 14.256], [-0.046, 10.908, 14.518], [2.116, 10.97, 18.024], [-0.01, 14.425, 17.692], [0.102, 7.325, 17.998], [-2.234, 10.758, 18.799], [-0.038, 10.658, 22.888], [0.902, 5.457, 22.86], [-2.419, 6.777, 21.32], [-1.306, 1.655, 21.253]]}, "structure_relaxed_in_r2scan": {"lattice_angstrom": [[4.346, 7.089, 0.0], [-4.346, 7.089, 0.0], [2.769, 0.152, 38.444]], "species": ["Se", "Se", "Se", "Sr", "Sr", "Sr", "Se", "Se", "Se", "Cd", "Sr", "Cd", "Cd", "Se", "Cd", "Se", "Cd", "Se", "Cd", "Se", "Cd", "Se", "Cd", "Se", "Cd", "Se", "Cd", "Se", "Cd", "Se", "Cd", "Se", "Cd", "Se", "Cd", "Se", "Cd", "Se", "Cd", "Se", "Cd", "Se", "Cd", "Se", "Cd", "Se", "Cd", "Se", "Se", "Se", "Cd", "Cd", "Sr", "Sr", "Sr", "Sr", "Se", "Se", "Se", "Se", "Sr", "Sr", "Sr", "Sr", "Sr", "Sr", "Sr", "Sr", "Sr", "Sr", "Sr", "Sr"], "cartesian_positions_angstrom": [[0.051, 10.269, -14.698], [1.066, 6.409, -14.979], [-3.55, 7.524, -14.645], [-1.491, 2.106, -13.256], [-1.04, 7.935, -12.77], [-0.798, 12.428, -12.683], [-2.071, 4.996, -12.323], [1.283, 3.239, -12.29], [1.916, 7.466, -10.937], [0.941, 10.423, -10.402], [0.067, 5.083, -10.224], [-1.626, 9.566, -10.014], [-2.246, 7.287, -8.625], [-2.176, 4.471, -8.188], [2.215, 7.18, -8.2], [2.13, 4.412, -8.063], [-0.058, 3.465, -6.823], [0.033, 0.828, -6.938], [0.031, 10.543, -6.844], [-0.001, 7.899, -6.928], [0.0, 14.177, -4.391], [0.0, 11.513, -4.391], [0.0, 7.088, -4.391], [0.0, 4.424, -4.391], [-2.173, 10.633, -3.136], [-2.173, 7.968, -3.136], [2.173, 10.633, -3.136], [2.173, 7.968, -3.136], [-2.173, 7.088, -0.627], [-2.173, 4.424, -0.627], [2.173, 7.088, -0.627], [2.173, 4.424, -0.627], [0.0, 10.633, 0.627], [0.0, 7.968, 0.627], [0.0, 3.544, 0.627], [0.0, 0.879, 0.627], [0.0, 7.088, 3.136], [0.0, 4.424, 3.136], [0.0, 14.177, 3.136], [0.0, 11.513, 3.136], [2.173, 10.633, 4.391], [2.173, 7.968, 4.391], [-2.173, 10.633, 4.391], [-2.173, 7.968, 4.391], [2.176, 7.093, 6.905], [2.18, 4.439, 6.836], [-2.172, 7.096, 6.905], [-2.166, 4.442, 6.835], [0.002, 0.851, 8.402], [0.002, 7.943, 8.402], [0.01, 11.014, 8.362], [0.007, 3.928, 8.361], [2.187, 9.565, 10.399], [-2.168, 9.572, 10.394], [0.0, 6.029, 10.812], [0.018, 13.11, 10.816], [-0.0, 8.551, 12.468], [0.028, 1.443, 12.464], [2.179, 4.89, 12.556], [-2.159, 4.856, 12.558], [0.038, 3.779, 14.533], [-2.137, 7.347, 14.316], [2.172, 7.414, 14.284], [-0.021, 10.899, 14.552], [2.208, 11.168, 18.192], [0.01, 14.589, 17.722], [0.116, 7.539, 18.087], [-2.178, 10.942, 18.875], [-0.111, 10.592, 22.911], [0.764, 5.272, 22.832], [-2.453, 7.043, 21.437], [-1.425, 1.557, 21.385]]}}], "notes_on_the_results": {"notes": ["in cell 1 the two interfaces together are rich in the semiconductor's anions, as the search could choose among a face's endings and add atoms; a real contact with fewer to draw on could have another barrier", "at electron barriers under 0.16 eV the Fermi level is inside r²SCAN's own conduction band, whose electrons may hold the barrier up", "in its cell the two crystals have mixed, so the interface isn't abrupt: the barrier there is that of the mixed layer found, and not of the contact's own crystal and face, and the interface energy includes the heat of that reaction, as far as this thin cell and short search let it go", "the search could add or remove atoms at the chemical potentials given, as if from a reservoir, and the interface energy includes what that gained; had the two crystals been their only source, with pure elements left over, the same cells would give −3.61 J/m², or less if those elements reacted in turn", "the calculated gap is 0.2 to 0.4 eV narrower than the measured one"]}, "run_times": ["structure search with the learned potential PET-MAD (72 atoms): 379 s on 16 vCPUs (AMD EPYC).", "r²SCAN relaxation in our DFT code (72 atoms): 169 s on 16 vCPUs (AMD EPYC).", "r²SCAN single point in our DFT code (72 atoms): 271 s on 16 vCPUs (AMD EPYC)."]}